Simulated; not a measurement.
{"formula": "NbMnGa2", "space_group": "P4/mmm", "property": "magnetic ground state among collinear orders", "method": {"name": "r²SCAN", "program": "dft", "known_error": "On metals of V to Ni other than oxides and halides in our tests, it told rightly whether a magnet has a net moment or is an antiferromagnet in 82 of 96, made strong magnets' net moments 14% too large on average, and gave moments to 13 of 22 that have no magnetic order. Its competing phases and elements may have used any of our builds. Put on one zero, their energies agreed within 0.13 meV per atom in nine of ten, but about one magnetic run in fifty ended in another state."}, "notes": ["The moments are spins alone, and a site's is that within a sphere whose radius is about 0.4 of its atom's shortest bond.", "Plain r²SCAN's moments in the antiferromagnetic metals that we tested were about right where the measured ones are large, but 1 to 2 μB too high where those are about 2 μB or less. Plain r²SCAN also gives moments, small or large, to many metals that have no magnetic order."], "caution": "Some of these results are doubtful; see the notes after them.", "values": {"magnetic_order": "antiferromagnetic", "kind_of_order_is_decided_in_this_method": true, "net_moment_μB_per_formula_unit": 0.0, "site_moments_μB": {"Mn": [3.64, -3.64]}, "list_of_orders": [{"order": "the ground state's order (spins opposed in all of the Mn–Mn pairs at 3.87 Å and all at 3.98 Å)", "energy_meV_per_magnetic_atom": -19.3}, {"order": "parallel spins", "energy_meV_per_magnetic_atom": 0}, {"order": "spins opposed in none of the Mn–Mn pairs at 3.87 Å and all at 3.98 Å", "energy_meV_per_magnetic_atom": 20}, {"order": "spins opposed in all of the Mn–Mn pairs at 3.87 Å and half at 3.98 Å", "energy_meV_per_magnetic_atom": 69}]}, "structure": {"cell": {"a": 3.971, "c": 3.898}, "sites": [["Nb", "1a", 0, 0, 0], ["Mn", "1c", 0.5, 0.5, 0], ["Ga", "2e", 0, 0.5, 0.5]], "relaxed_in": "r²SCAN", "starting_structure": "a calculated one from the Alexandria database"}, "ground_state": {"method": "r²SCAN", "program": "dft", "energy_above_hull_meV_per_atom": 11}, "notes_on_the_results": {"notes": ["By their coarse meshes of k-points, the list's energies can be several meV off.", "Spins are opposed in all of the Mn–Mn pairs at 3.90 Å and in all at 3.97 Å. The spins form alternating (111) layers, 2.3 Å apart.", "This is the lowest state found from six collinear starts. The list's distances and energies, per Mn, are from rougher runs with fewer k-points, on the structure relaxed from parallel spins. With the two compared states relaxed and with the full k-points, this state lies 27 meV per Mn below parallel spins. The list leaves out further states, from +77 up."]}}